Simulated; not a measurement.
{"formula": "Sr2Ni4SbAs3", "space_group": "P-4m2", "property": "orbital make-up of the electronic states", "method": {"name": "r²SCAN, with Löwdin's projections of the states", "program": "our DFT code", "known_error": "In our tests on 61 crystals, our DFT code and VASP agreed within 0.05 eV on a centre and 1 point on a share nine times in ten, but another choice of orbitals often changes a share by 10 to 60% of itself, and typically moves a centre by 0.1 eV, or by 0.3 for an early metal's d and 0.7 for a metal's p."}, "notes": ["Our DFT code projects the states on free atoms' orbitals, made orthogonal by Löwdin's method, and our own script averages over energy, so counts and shares are approximate.", "A shell's centre is the mean energy of the middle 80% of its filled states, over all its element's atoms, and its marks are the means around their 10% and 90% points. Its count includes its share of the bonds, so a formally empty shell has one too.", "Energies are from the Fermi level, and states are counted down to −12 eV, or −17 for Sb 5s, Sb 5p, As 4s and As 4p. A shell may have gaps between its marks, so its centre is a mean and needn't be a level. Weight in a distant band can pull a mark far out, and the centre too.", "Densities of states are of both spins, and are converged to about 5%, except beside narrow peaks and in dips. Those at the Fermi level are averaged over about 0.1 eV, so beside a steep edge they take in its tail.", "The rest of the states lies in shells that aren't named, such as most elements' outer s, or in no orbital, as between the atoms. Most metals' empty p shells aren't projected on, so their neighbours' counts and shares take in part of that weight.", "The empty d shell of Sr is projected on for the shares, and not for the counts.", "The d shell of Sr is wide enough to take in part of the neighbours' states, so its weight at the Fermi level can be too high.", "These states are calculated without spin–orbit coupling, which would split Sb 5p."], "values": {"filled_shells": {"Ni 3d": {"electrons_per_atom": 9.0, "centre_eV": -1.82, "lower_mark_eV": -3.5, "upper_mark_eV": -0.7}, "Sb 5s": {"electrons_per_atom": 1.7, "centre_eV": -9.91, "lower_mark_eV": -12.4, "upper_mark_eV": -4.0}, "Sb 5p": {"electrons_per_atom": 3.6, "centre_eV": -3.89, "lower_mark_eV": null, "upper_mark_eV": -0.9}, "As 4s": {"electrons_per_atom": 1.7, "centre_eV": -11.51, "lower_mark_eV": -12.6, "upper_mark_eV": -7.0}, "As 4p": {"electrons_per_atom": 4.1, "centre_eV": -3.79, "lower_mark_eV": -5.6, "upper_mark_eV": -1.0}}, "states_at_the_fermi_level_per_eV_per_atom": 0.61, "mean_states_per_eV_per_atom_in_ranges_from_the_fermi_level": {"−1.5 to 0 eV": 1.04, "−0.3 to 0 eV": 0.69, "0 to 0.3 eV": 0.52, "0 to 1.5 eV": 0.35}, "shares_at_the_fermi_level_percent": {"Ni 3d": 52, "As 4p": 22, "Sr 4d": 11, "Sb 5p": 6, "As 4s": 3, "Sb 5s": 1, "the rest": 6}, "states_at_the_fermi_level_per_eV_per_atom_of_its_element": {"Sr 4d": 0.34, "Ni 3d": 0.79, "Sb 5s": 0.067, "Sb 5p": 0.34, "As 4s": 0.051, "As 4p": 0.44}}, "structure": {"cell": {"a": 4.289, "c": 9.808}, "sites": [["Sr", "2g", 0, 0.5, 0.2383], ["Ni", "1a", 0, 0, 0], ["Ni", "1b", 0.5, 0.5, 0], ["Ni", "2g", 0, 0.5, 0.6312], ["Sb", "1c", 0.5, 0.5, 0.5], ["As", "1d", 0, 0, 0.5], ["As", "2g", 0, 0.5, 0.8786]], "relaxed_in": "r²SCAN", "starting_structure": "a calculated one from the Alexandria database"}, "ground_state": {"method": "r²SCAN", "program": "our DFT code", "energy_above_hull_meV_per_atom": 69, "magnetic_order": "none"}, "notes_on_the_results": {"notes": ["Part of Sb 5p lies far down, among the s bands, which pull its lower mark down to −7.4 eV, so that isn't given as a value.", "Within 1.5 eV of the Fermi level the density of states, per eV and atom and averaged over about 0.1 eV, is highest (2.49) at the lower end of that range. Within 1.5 eV of the Fermi level it is lowest (0.14) at the upper end of that range."]}, "run_times": {"this_property": ["Our DFT code, r²SCAN single point with density of states, 2 runs (10 atoms, 256 k-points, 1,575-point k-mesh for the density of states): 48 to 73 s each on 16 vCPUs (Intel Xeon).", "Of these, the runs added for the analysis of the shells (methods run: r²SCAN) used 19 vCPU-minutes.", "Of these, the runs added for the analysis of the Fermi level (methods run: r²SCAN) used 13 vCPU-minutes.", "A calculation may also rest on runs that weren't added for it."]}}